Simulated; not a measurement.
{"formula": "SrCrO4", "space_group": "P2_1/c", "property": "relaxed structure and ground state", "method": {"name": "rVV10", "program": "VASP 6.6.1", "in_general": "The crystal is relaxed with density functional theory in VASP, a plane-wave PAW code, using rVV10, a nonlocal van der Waals functional, with spin. DFT starts from a learned potential's guess (PET-MAD or PET-OMat) where that lies near the starting structure, and from the starting structure too where the guess goes far. A few collinear magnetic orders are tried wherever a moment survives, and the relaxation keeps the starting symmetry unless such an order lowers it. All this is at 0 K, for perfectly ordered crystals, without zero-point energy, spin–orbit coupling or a Hubbard U. VASP gives the energies, forces and stresses, and our own optimiser moves the atoms and the cell, with the stress corrected for the finite cutoff."}, "structure": {"cell": {"a": 6.782, "b": 7.428, "c": 8.647, "beta": 126.74}, "sites": [["Sr", "4e", 0.1686, 0.1575, 0.2712], ["Cr", "4e", 0.3143, 0.6647, 0.1986], ["O", "4e", 0.1214, 0.6599, 0.6199], ["O", "4e", 0.2005, 0.5032, 0.2585], ["O", "4e", 0.3318, 0.6005, 0.0235], ["O", "4e", 0.4014, 0.2197, 0.118]], "relaxed_in": "rVV10", "starting_structure": "a measured one from the Crystallography Open Database", "before_relaxation": {"space_group": "P2_1/c", "cell": {"a": 6.741, "b": 7.375, "c": 8.591, "beta": 126.77}, "sites": [["Sr", "4e", 0.1699, 0.159, 0.2719], ["Cr", "4e", 0.3108, 0.6649, 0.1977], ["O", "4e", 0.1177, 0.6627, 0.6201], ["O", "4e", 0.2022, 0.5055, 0.2584], ["O", "4e", 0.3275, 0.6012, 0.0256], ["O", "4e", 0.4105, 0.2179, 0.1224]]}}, "values": {"volume_Å3_per_atom": 14.55, "density_g_per_cm3": 3.87, "formation_energy_eV_per_atom": -2.6, "band_gap_eV": 2.63, "least_direct_gap_eV": 2.67, "magnetic_order": "none"}, "measured": ["Measured at an unlisted temperature: a = 6.741 Å, b = 7.375 Å, c = 8.591 Å and β = 126.77° (Effenberger and Pertlik, Zeitschrift für Kristallographie, 1986; COD 9014695). The relaxed volume is 2.0% larger. In the measured cell, the relaxed fractional coordinates put every atom within 0.06 Å of its measured place."], "notes_on_the_results": {"notes": ["Relaxed SrCrO₄: space group P2_1/c, 24 atoms in the primitive cell, 14.55 Å³ per atom, 3.87 g/cm³", "Neighbours: Sr has 9 O at 2.58 to 2.97 Å [1 more O at 3.30 Å]. Cr has 4 O (2 at 1.66, 1 at 1.67 and 1 at 1.68 Å) [CrO₄ tetrahedron, angles 105 to 112°]. O1 has 1 Cr at 1.68 Å and 3 Sr (1 at 2.62, 1 at 2.71 and 1 at 2.97 Å). O2 has 1 Cr at 1.67 Å and 2 Sr at 2.58 and 2.62 Å. O3 has 1 Cr at 1.66 Å and 2 Sr at 2.60 and 2.76 Å. O4 has 1 Cr at 1.66 Å and 2 Sr at 2.58 and 2.64 Å. The shortest Sr–Cr distance is 3.36 Å.", "Formation energy: −2.600 eV per atom, from fcc Sr (space group Fm-3m), antiferromagnetic bcc Cr (space group Im-3m) and O₂ molecules.", "Magnetism: no moments survive from a start with parallel spins.", "Band gap (rVV10): 2.63 eV, indirect, from the zone-boundary point k = (0.5, 0, 0) to a point near k = (0.1, 0.17, 0.13). The least direct gap is 2.67 eV, at a point near k = (0.5, 0.09, 0). Here k is in the reciprocal axes of the conventional cell."]}, "run_times": {"this_calculation": ["The learned potential PET-OMat, first guess at the structure, which DFT may not use (24 atoms): 11 s on 4 vCPUs (AMD EPYC).", "VASP, rVV10 single point, 2 runs (24 atoms): 2.1 min (16 k-points, spin-polarised, light settings) and 3.5 min (60 k-points) on 32 vCPUs (AMD EPYC).", "The learned potential PET-OMat, finite-difference Hessian to precondition DFT's relaxation (24 atoms): 12 s on 4 vCPUs (AMD EPYC).", "VASP, rVV10 relaxation (24 atoms, 16 k-points, 4 steps): 10 min on 32 vCPUs (AMD EPYC).", "VASP, rVV10 single point with band energies (24 atoms, 36 k-points, bands at 143 k-points): 12 min on 32 vCPUs (AMD EPYC).", "Together these used 15 vCPU-hours."]}}